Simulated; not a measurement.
{"material": "monolayer α-In₂Se₃ (tetrahedral In down) on Pt(110)", "family": "contacts to monolayer semiconductors", "design": {"channel": "tetra-down-In2Se3", "contact": "Pt", "face": "(110)"}, "system": "monolayer α-In₂Se₃ (tetrahedral In down) on Pt(110)", "channel": "α-In₂Se₃ (tetrahedral In down)", "contact": "Pt", "contact_structure": "fcc", "contact_face": "(110)", "method": "One unstrained sheet on a slab of the contact, relaxed in r²SCAN+rVV10 by our DFT code, with 0.1 eV of Gaussian smearing, from a structure that the learned potential PET-MAD had chosen and relaxed. The Fermi level and the electrostatic potential are from r²SCAN+rVV10 single points in our DFT code. The work of separation is from r²SCAN+rVV10 single points on the whole and its two parts, in our DFT code. The free sheet's HSE06 band edges, from our DFT code, with corrections for spin–orbit coupling and the k-mesh from r²SCAN+rVV10 in VASP 6.6.1 (our patched build), are placed by the electrostatic potential at the sheet's innermost atoms. The values are the cells' weighted mean. The sheet can shift the work function even of this contact's underside, so that is taken from a single point on each bare slab, with the contact's atoms left in place, in r²SCAN+rVV10 in our DFT code. The change in the vacuum level is counted from that bare underside too, so it includes any change that the sheet makes by moving the contact's top atoms.", "check_against_measurements": {"summary": "Against published spectra of 18 monolayers on clean conductors (such as those of Bruix et al.), hole barriers were 0.20 eV off (root mean square, and 0.64 at worst), and the change from one channel to another 0.13 eV off, while three monolayer transistors' electron barriers (Xing et al. and Liu et al.) were 0.16 to 0.63 eV under the calculated ones. The change from one contact to another is much less sure: in those spectra it was 0.23 eV off, no better than predicting no change (0.20), and in devices, mostly of thicker flakes that were calculated as one sheet, it was 0.34 eV off against 0.42, a gain that rests on one laboratory's series, with only 5 of 14 large calculated changes measured at half their size or more. One more measured contact gave no result, as its relaxation didn't settle. A later comparison, with one spectrum each of MoSSe, WSSe, PtTe₂, phosphorene, arsenene and PbI₂ (such as that of Sakano et al.), was worse: their hole barriers were 0.38 eV off (0.73 for phosphorene), and a change of channel 0.41 eV, against 0.73 for predicting none. Beyond those, only the dichalcogenides of Mo and W, PtSe₂, InSe and GaSe were compared. The other properties, the metallic compounds and most of the other contacts weren't.", "properties": {"electron barrier": {"bar": "missed, with an error of 0.23 eV in a change of contact in spectra, against 0.20 for predicting no change, though it met the bar in devices and, over all the spectra, for a change of channel", "least_change_taken_as_resolved": "0.45 eV"}, "hole barrier": {"bar": "missed, with an error of 0.23 eV in a change of contact in spectra, against 0.20 for predicting no change, though it met the bar in devices and, over all the spectra, for a change of channel", "least_change_taken_as_resolved": "0.45 eV"}}, "failed": {"a barrier's change between two contacts, against spectra": "an error in a change of 0.23 eV, against a bar of 0.40 and 0.20 for predicting no change, though it beat that against devices"}}, "limits": "This is an ideal, clean and static contact to an undoped sheet, unlike a metal that is evaporated straight onto one. The free sheet's edges are moved rigidly, which leaves out the contact's screening of the gap and the mixing of their states. Barriers read from transistors can be far lower. Only pure Fe, Co and Ni have spin, and no charge density wave is looked for, though a contact's free top layer can relax into one. A thin slab's work function and the change in its vacuum level swing with its thickness, and the sheet can settle differently on each slab. Here the two slabs' changes are 0.13 eV apart (2.5% of the work function).", "notes": ["its edges are moved with the potential at its middle, so once carriers enter a band that lies on one side, the barriers can be off by about 0.3 eV"], "caution": "Some of these results are doubtful; see the notes after them.", "definitions": "The electron barrier is the sheet's conduction edge less the Fermi level, and the hole barrier the Fermi level less its valence edge. The spacing is between the two facing planes of atoms. The work of separation parts the two without letting either relax.", "free_sheet": {"structure": "α", "lattice_A": [4.028, 4.028], "ionisation_energy_eV": 5.498, "electron_affinity_eV": 3.96}, "values": {"electron_barrier_eV": 0.114, "hole_barrier_eV": 1.423, "work_function_of_slab_underside_eV": 5.337, "vacuum_level_change_on_adding_sheet_eV": 0.02, "rigid_work_of_separation_J_per_m2": 1.903, "spacing_between_outer_planes_A": 2.118}, "cells": [{"contact_thickness": "6 planes", "contact_strains": [0.0262, 0.0055], "area_A2": 56.2, "weight": 0.5, "values": {"electron_barrier_eV": 0.091, "hole_barrier_eV": 1.447, "work_function_of_slab_underside_eV": 5.382, "vacuum_level_change_on_adding_sheet_eV": -0.047, "rigid_work_of_separation_J_per_m2": 2.045, "spacing_between_outer_planes_A": 2.105}, "largest_force_eV_per_A": 0.015, "structure_from_learned_potential": {"cell_A": [[4.028, 0.0, 0.0], [0.0, 13.953, 0.0], [0.0, 0.0, 29.296]], "symbols": ["Se", "In", "Se", "In", "Se", "Se", "In", "Se", "In", "Se", "Se", "In", "Se", "In", "Se", "Se", "In", "Se", "In", "Se", "Pt", "Pt", "Pt", "Pt", "Pt", "Pt", "Pt", "Pt", "Pt", "Pt", "Pt", "Pt", "Pt", "Pt", "Pt", "Pt", "Pt", "Pt", "Pt", "Pt", "Pt", "Pt", "Pt", "Pt", "Pt", "Pt", "Pt", "Pt", "Pt", "Pt"], "positions_A": [[2.949, 8.977, 15.851], [2.873, 11.389, 17.224], [2.875, 13.666, 18.954], [4.904, 12.616, 20.856], [2.888, 11.453, 22.158], [4.801, 12.542, 15.71], [4.932, 14.91, 17.31], [5.048, 17.174, 19.082], [6.855, 16.122, 21.002], [4.842, 14.902, 22.228], [3.026, 16.143, 15.859], [2.904, 18.369, 17.376], [2.802, 20.652, 19.066], [4.959, 19.588, 20.985], [2.944, 18.433, 22.296], [4.858, 19.524, 15.939], [4.909, 21.834, 17.319], [5.0, 24.147, 18.926], [6.829, 23.069, 20.907], [4.823, 21.937, 22.224], [0.076, -0.039, 13.722], [-0.059, 2.719, 13.686], [0.027, 5.586, 13.663], [-0.077, 8.449, 13.692], [0.09, 11.199, 13.705], [2.055, 12.561, 12.364], [2.019, 1.373, 12.39], [2.002, 4.173, 12.418], [1.998, 6.995, 12.418], [2.016, 9.79, 12.384], [0.0, 11.162, 11.034], [0.0, 0.0, 11.034], [0.0, 2.791, 11.034], [0.0, 5.581, 11.034], [0.0, 8.372, 11.034], [2.014, 9.767, 9.627], [2.014, 12.558, 9.627], [2.014, 1.395, 9.627], [2.014, 4.186, 9.627], [2.014, 6.976, 9.627], [0.0, 8.372, 8.118], [0.0, 11.162, 8.118], [0.0, 0.0, 8.118], [0.0, 2.791, 8.118], [0.0, 5.581, 8.118], [2.014, 6.976, 7.0], [2.014, 9.767, 7.0], [2.014, 12.558, 7.0], [2.014, 1.395, 7.0], [2.014, 4.186, 7.0]]}, "structure_after_dft": {"cell_A": [[4.028, 0.0, 0.0], [0.0, 13.953, 0.0], [0.0, 0.0, 29.296]], "symbols": ["Se", "In", "Se", "In", "Se", "Se", "In", "Se", "In", "Se", "Se", "In", "Se", "In", "Se", "Se", "In", "Se", "In", "Se", "Pt", "Pt", "Pt", "Pt", "Pt", "Pt", "Pt", "Pt", "Pt", "Pt", "Pt", "Pt", "Pt", "Pt", "Pt", "Pt", "Pt", "Pt", "Pt", "Pt", "Pt", "Pt", "Pt", "Pt", "Pt", "Pt", "Pt", "Pt", "Pt", "Pt"], "positions_A": [[2.949, 9.015, 15.812], [2.865, 11.421, 17.216], [2.86, 13.692, 18.945], [4.888, 12.616, 20.818], [2.876, 11.442, 22.109], [4.773, 12.564, 15.66], [4.87, 14.928, 17.281], [4.996, 17.21, 19.024], [6.871, 16.102, 20.912], [4.858, 14.912, 22.165], [2.966, 16.156, 15.799], [2.899, 18.374, 17.314], [2.791, 20.668, 18.997], [4.96, 19.577, 20.916], [2.942, 18.419, 22.208], [4.854, 19.55, 15.907], [4.908, 21.865, 17.268], [4.95, 24.163, 18.892], [6.858, 23.067, 20.841], [4.848, 21.924, 22.149], [0.033, -0.019, 13.72], [-0.027, 2.737, 13.689], [0.041, 5.587, 13.654], [-0.079, 8.444, 13.687], [0.087, 11.206, 13.697], [2.052, 12.564, 12.384], [2.018, 1.383, 12.41], [2.016, 4.176, 12.43], [2.002, 6.993, 12.427], [2.016, 9.784, 12.399], [0.0, 11.162, 11.017], [0.0, 0.0, 11.017], [0.0, 2.791, 11.017], [0.0, 5.581, 11.017], [0.0, 8.372, 11.017], [2.014, 9.767, 9.682], [2.014, 12.558, 9.682], [2.014, 1.395, 9.682], [2.014, 4.186, 9.682], [2.014, 6.976, 9.682], [0.0, 8.372, 8.169], [0.0, 11.162, 8.169], [0.0, 0.0, 8.169], [0.0, 2.791, 8.169], [0.0, 5.581, 8.169], [2.014, 6.976, 7.07], [2.014, 9.767, 7.07], [2.014, 12.558, 7.07], [2.014, 1.395, 7.07], [2.014, 4.186, 7.07]]}}, {"contact_thickness": "7 planes", "contact_strains": [0.0262, 0.0055], "area_A2": 56.2, "weight": 0.5, "values": {"electron_barrier_eV": 0.138, "hole_barrier_eV": 1.399, "work_function_of_slab_underside_eV": 5.292, "vacuum_level_change_on_adding_sheet_eV": 0.086, "rigid_work_of_separation_J_per_m2": 1.762, "spacing_between_outer_planes_A": 2.131}, "largest_force_eV_per_A": 0.011, "structure_from_learned_potential": {"cell_A": [[4.028, 0.0, 0.0], [0.0, 13.953, 0.0], [0.0, 0.0, 30.664]], "symbols": ["Se", "In", "Se", "In", "Se", "Se", "In", "Se", "In", "Se", "Se", "In", "Se", "In", "Se", "Se", "In", "Se", "In", "Se", "Pt", "Pt", "Pt", "Pt", "Pt", "Pt", "Pt", "Pt", "Pt", "Pt", "Pt", "Pt", "Pt", "Pt", "Pt", "Pt", "Pt", "Pt", "Pt", "Pt", "Pt", "Pt", "Pt", "Pt", "Pt", "Pt", "Pt", "Pt", "Pt", "Pt", "Pt", "Pt", "Pt", "Pt", "Pt"], "positions_A": [[3.011, 7.767, 17.23], [2.914, 9.991, 18.75], [2.81, 12.273, 20.438], [4.975, 11.204, 22.357], [2.959, 10.047, 23.664], [4.872, 11.148, 17.317], [4.921, 13.46, 18.69], [5.011, 15.771, 20.298], [6.841, 14.688, 22.271], [4.835, 13.555, 23.589], [2.956, 14.553, 17.223], [2.885, 16.966, 18.582], [2.879, 19.237, 20.321], [4.915, 18.188, 22.224], [2.9, 17.023, 23.524], [4.822, 18.126, 17.077], [4.927, 20.482, 18.67], [5.045, 22.745, 20.452], [6.869, 21.691, 22.362], [4.856, 20.474, 23.592], [-0.037, 0.059, 15.056], [0.056, 2.818, 15.062], [0.041, 5.555, 15.077], [-0.026, 8.319, 15.054], [0.005, 11.165, 15.032], [1.998, 12.576, 13.847], [2.026, 1.42, 13.814], [2.044, 4.189, 13.785], [2.026, 6.953, 13.818], [2.001, 9.752, 13.846], [0.0, 11.162, 12.383], [0.0, 0.0, 12.383], [0.0, 2.791, 12.383], [0.0, 5.581, 12.383], [0.0, 8.372, 12.383], [2.014, 9.767, 11.0], [2.014, 12.558, 11.0], [2.014, 1.395, 11.0], [2.014, 4.186, 11.0], [2.014, 6.976, 11.0], [0.0, 8.372, 9.651], [0.0, 11.162, 9.651], [0.0, 0.0, 9.651], [0.0, 2.791, 9.651], [0.0, 5.581, 9.651], [2.014, 6.976, 8.109], [2.014, 9.767, 8.109], [2.014, 12.558, 8.109], [2.014, 1.395, 8.109], [2.014, 4.186, 8.109], [0.0, 5.581, 7.0], [0.0, 8.372, 7.0], [0.0, 11.162, 7.0], [0.0, 0.0, 7.0], [0.0, 2.791, 7.0]]}, "structure_after_dft": {"cell_A": [[4.028, 0.0, 0.0], [0.0, 13.953, 0.0], [0.0, 0.0, 30.664]], "symbols": ["Se", "In", "Se", "In", "Se", "Se", "In", "Se", "In", "Se", "Se", "In", "Se", "In", "Se", "Se", "In", "Se", "In", "Se", "Pt", "Pt", "Pt", "Pt", "Pt", "Pt", "Pt", "Pt", "Pt", "Pt", "Pt", "Pt", "Pt", "Pt", "Pt", "Pt", "Pt", "Pt", "Pt", "Pt", "Pt", "Pt", "Pt", "Pt", "Pt", "Pt", "Pt", "Pt", "Pt", "Pt", "Pt", "Pt", "Pt", "Pt", "Pt"], "positions_A": [[2.973, 7.775, 17.188], [2.902, 9.994, 18.704], [2.803, 12.292, 20.394], [4.963, 11.196, 22.307], [2.946, 10.038, 23.601], [4.862, 11.165, 17.298], [4.911, 13.48, 18.654], [4.959, 15.783, 20.269], [6.86, 14.683, 22.218], [4.85, 13.548, 23.533], [2.944, 14.575, 17.193], [2.864, 16.984, 18.569], [2.861, 19.259, 20.307], [4.903, 18.186, 22.187], [2.89, 17.015, 23.478], [4.784, 18.136, 17.036], [4.884, 20.496, 18.65], [5.0, 22.779, 20.416], [6.879, 21.678, 22.298], [4.865, 20.477, 23.542], [-0.051, 0.048, 15.053], [0.053, 2.815, 15.045], [0.026, 5.565, 15.057], [-0.015, 8.332, 15.052], [0.018, 11.166, 15.03], [1.999, 12.572, 13.822], [2.019, 1.407, 13.796], [2.044, 4.185, 13.775], [2.022, 6.963, 13.805], [2.008, 9.759, 13.824], [0.0, 11.162, 12.383], [0.0, 0.0, 12.383], [0.0, 2.791, 12.383], [0.0, 5.581, 12.383], [0.0, 8.372, 12.383], [2.014, 9.767, 11.002], [2.014, 12.558, 11.002], [2.014, 1.395, 11.002], [2.014, 4.186, 11.002], [2.014, 6.976, 11.002], [0.0, 8.372, 9.685], [0.0, 11.162, 9.685], [0.0, 0.0, 9.685], [0.0, 2.791, 9.685], [0.0, 5.581, 9.685], [2.014, 6.976, 8.155], [2.014, 9.767, 8.155], [2.014, 12.558, 8.155], [2.014, 1.395, 8.155], [2.014, 4.186, 8.155], [0.0, 5.581, 7.053], [0.0, 8.372, 7.053], [0.0, 11.162, 7.053], [0.0, 0.0, 7.053], [0.0, 2.791, 7.053]]}}], "notes_on_the_results": {"notes": ["the sheet is polar, so its ionisation energy and affinity are those of the side that faces the contact; on the free sheet's far side the vacuum level differs from that side's by +1.36 eV, in r²SCAN+rVV10", "in the slab's own method the sheet's conduction edge lies at −0.05 eV from the Fermi level, so with 0.1 eV of smearing electrons enter that band and hold the Fermi level there; the electron barrier uses HSE06's edge with its spin–orbit shift, which lies at +0.17 eV from that one", "a bond in the sheet has changed by over 10%, so the barriers only say where the free sheet's edges would lie"]}, "run_times": ["starting structure from the learned potential PET-MAD, 2 runs (50 to 55 atoms): 70 to 74 s each on 16 vCPUs (AMD EPYC).", "r²SCAN+rVV10 relaxation in our DFT code, 2 runs (50 to 55 atoms): 476 to 521 s each on 16 vCPUs (AMD EPYC).", "r²SCAN+rVV10 single point in our DFT code, 2 runs (50 to 55 atoms): 122 to 179 s each on 16 vCPUs (AMD EPYC).", "r²SCAN+rVV10 single points on the whole and its two parts in our DFT code, 2 runs (50 to 55 atoms): 261 to 262 s each on 16 vCPUs (AMD EPYC, Intel Xeon).", "single point in r²SCAN+rVV10, in our DFT code, 2 runs (30 to 35 atoms): 106 to 293 s each on 8 vCPUs (AMD EPYC, Intel Xeon)."]}